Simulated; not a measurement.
{"title": "Dissociative adsorption, on bare Al(111): Cu(acac)₂ dissociates at its bond to acac", "sort": "dissociative adsorption", "process": "Steps of this sort occur in chemical vapour and atomic layer deposition. These molecules and this surface are one of many combinations that were calculated for comparison, and need not be a working process.", "equation": "Cu(acac)₂ → Cu(acac)* + acac*", "notation": "A star marks what is bound to the surface. acac is acetylacetonato.", "surface": "bare Al(111)", "molecules": ["Cu(acac)₂, bis(acetylacetonato)copper"], "series": [{"series": "on several surfaces: Cu(acac)₂ dissociates at its bond to acac", "what_changes": "the surface", "here": "bare Al(111)"}], "method": {"slab": "The slab was cut from the bulk crystal, with 4 atomic layers. The lowest 2 are held at the bulk's places. The cell has r²SCAN+rVV10's own lattice constants. For this record DFT relaxed all but the 32 held atoms of the slab's 64 (Al₆₄), in a periodic cell of 11.28 by 11.28 Å at 120° (1.10 nm²) that is 27.5 Å high.", "dft": "Plane-wave PAW DFT in our DFT code, with a cutoff of 540 eV (around which the plane waves fade out), a 3×3 mesh of k-points centred on Γ, Gaussian smearing of 0.2 eV and a dipole correction. Each gas is one molecule in a box, at the same cutoff. Structures were converged on r²SCAN+rVV10's own forces, to 0.03 eV/Å unless a doubt says otherwise, by our optimiser, in which a learned potential only chooses the next point. Each energy is then a single point with a search for lower electronic states, magnetic ones included. The values in rev-vdW-DF2 and RPBE are such single points on r²SCAN+rVV10's structures, and not those methods' own minima or saddles. RPBE has no dispersion term, so can put a state that dispersion binds, as it does a large adsorbed molecule, far too high.", "search": "Paths were searched with the potential PET-MAD (PET-MAD-S 1.6, learned from r²SCAN without spin), with D3(BJ) added. From 4 choices of reacting atoms it relaxed 224 poses with the bonds half made, tried to climb from 37 of them to saddles, and drove the bonds from 20 other starts, and found 14 paths, repeats included. The choices were of these sorts: over one Al atom; with the molecule's Cu brought to an Al atom bonded to nine Al, and its O to an Al atom bonded to nine Al. A second learned potential made 171 further searches for saddles and relaxed 200 poses of the adsorbed gas. The path that is given began as the second potential's proposal. 6 of the lowest paths were then tried in DFT. The record gives one that runs downhill from the gas if there is one, and otherwise the lowest, preferring those without side reactions. Each saddle has a negative curvature in DFT, and was followed down on both sides. A lower path, or another reaction altogether, may exist. Any barrier between the gas and the path's start wasn't searched for in DFT.", "zero_point_terms": "They are harmonic, from the vibrations of 9 atoms at and around the reacting bonds, with all the others held. Each is for r²SCAN+rVV10's own states, and needn't suit a method whose value is between others. None is given for a value whose free molecule isn't wholly among those atoms. "}, "known_errors": ["This sort of step missed our check against measurements. Against 10 barriers from the gas to the dissociation of H₂, CH₄ and NH₃ on elemental metals, derived from experiments, r²SCAN+rVV10 was off by 0.34 eV on average (55% of their mean size), and too low in 9. Of 24 differences over 0.3 eV between those cases, r²SCAN+rVV10 had the right sign in 24, and was off by 0.26 eV (35%) on average. Most of the references are for a rigid face, where ours relaxes. That of H₂ on Ru is on the way in from the gas, where ours is a later saddle. No precursor was checked.", "In 97 random steps of this kind, searched with one potential, a second search with twice the tries found a path more than 0.1 eV lower, or one with no barrier, in 16, where barriers averaged 0.9 eV. Three slower ones hadn't ended, and neither search can find a mechanism that wasn't among its routes.", "On our structures, mostly of non-metals, VASP's single points repeated 133 of r²SCAN+rVV10's barriers to 0.008 eV on average (1% of their mean size), and 159 reaction energies to 0.012 eV (1%). A finer k-mesh moved such values by under 0.01 eV on average (under 1%), and by 0.17 eV at most.", "Energies are electronic ones, extrapolated to no smearing, with no zero-point, thermal or entropy terms and no spin–orbit coupling. They hold for this slab and coverage, and the slab's size wasn't varied for this case."], "doubts": ["Some of these results are doubtful; see the notes after them."], "reacting_bonds": {"site_and_mechanism": "with the molecule's Cu brought to an Al atom bonded to nine Al, and its O to an Al atom bonded to nine Al", "bonds_to_break": ["Cu65–O68", "Cu65–O72"], "pairs_that_the_search_drew_together": ["Cu65–Al51", "O68–Al52"]}, "outcome": "One saddle was found on the path.", "values": [{"quantity": "barrier, for a later part of the step", "definition": "The energy of the saddle less that of the path's start.", "eV": {"r²SCAN+rVV10": 0.09, "rev-vdW-DF2": 0.05, "RPBE": 0.19}, "agreement": "The slab's 2 methods with dispersion span 0.04 eV.", "zero_point_term_to_add_eV": {"r²SCAN+rVV10": -0.01}}, {"quantity": "saddle's energy from the gas, for a later part of the step", "definition": "The energy of the saddle less that of the reactants apart. It's negative where the saddle lies below the gas's level.", "eV": {"r²SCAN+rVV10": -2.71, "rev-vdW-DF2": -2.94, "RPBE": -0.87}, "agreement": "The slab's 2 methods with dispersion agree on the sign, and span 0.23 eV, or 8% of r²SCAN+rVV10's value. RPBE, without dispersion, has the same sign as r²SCAN+rVV10."}, {"quantity": "reverse barrier, for a part of the step", "definition": "The energy of the saddle less that of the path's end.", "eV": {"r²SCAN+rVV10": 0.48, "rev-vdW-DF2": 0.52, "RPBE": 0.62}, "agreement": "The slab's 2 methods with dispersion span 0.04 eV, or 8% of r²SCAN+rVV10's value.", "zero_point_term_to_add_eV": {"r²SCAN+rVV10": -0.01}}, {"quantity": "reaction energy", "definition": "The energy of the path's end less that of the reactants apart. It's negative where the step releases energy. The product is the minimum in which this path ends, and may not be the lowest.", "eV": {"r²SCAN+rVV10": -3.19, "rev-vdW-DF2": -3.46, "RPBE": -1.5}, "agreement": "The slab's 2 methods with dispersion agree on the sign, and span 0.27 eV, or 8% of r²SCAN+rVV10's value. RPBE, without dispersion, has the same sign as r²SCAN+rVV10."}, {"quantity": "reaction energy to the lowest product found", "definition": "The same equation's energy, to the lowest product of a separate search over sites and conformers, which a learned potential proposed and DFT relaxed. No path to that product was calculated. This case's series take this value. Its route or site, before it relaxed: with the molecule's Cu brought to an Al atom bonded to nine Al, and its O to an Al atom bonded to nine Al. In it Cu65 is bonded to O72, Al60, Al56 and Al55; O82 is bonded to C81 and Al52; O86 is bonded to C84 and Al51.", "eV": {"r²SCAN+rVV10": -3.42, "rev-vdW-DF2": -3.62, "RPBE": -1.67}, "agreement": "The slab's 2 methods with dispersion agree on the sign, and span 0.20 eV, or 6% of r²SCAN+rVV10's value. RPBE, without dispersion, has the same sign as r²SCAN+rVV10."}], "notes": ["In the potential, 4 of the 14 paths that were found reached the product with no saddle.", "No rate is given, since the barrier or the vibrations that were calculated don't support one."], "states": {"about": "All of these are r²SCAN+rVV10's, unless a key names another method. An atom's number is its place in the cell, and a bonded neighbour is any atom within about 1.3 times the sum of the covalent radii, which at a saddle can be a mere contact. Energies count from the surface before the step, with any arriving gas far away. An imaginary wavenumber is from DFT's curvature along a direction that the optimiser's model gave, so its size is a lower limit. Stiff vibrations are the harmonic ones above 1300 cm⁻¹, of the atoms around the reacting bonds alone. Bader's charges are left out where their basins were doubtful, and on a slab with covalent bonds between like atoms, where their signs can mislead. Löwdin's are on another scale, and are too positive by the electrons that their orbitals miss, as their mean shows. Atoms' moments are Hirshfeld's. Where a molecule has no bound empty level, its LUMO is a state of its box. The dipole is the whole cell's, and is positive where its positive end is on top.", "in_order": [{"state": "the surface before the step", "is": "a minimum", "bonded_neighbours_Å": {"Al51": "9 Al at 2.82 to 2.83", "Al52": "9 Al at 2.82 to 2.83"}, "loewdin_charges_e": {"Al51": 0.05, "Al52": 0.05, "mean of all atoms": 0.05}, "work_function_eV": 4.14, "dipole_e_Å": 0.0}, {"state": "the arriving gas", "is": "a molecule of CuC₁₀H₁₄O₄", "lengths_Å": {"Cu65–O68": 1.91, "Cu65–O72": 1.91}, "stiff_vibrations_per_cm": [1430, 1560], "bonded_neighbours_Å": {"Cu65": "O72 1.91, O82 1.91, O86 1.91, O68 1.91", "O68": "C67 1.27, Cu65 1.91", "O72": "C70 1.27, Cu65 1.91"}, "bader_charges_e": {"Cu65": 1.21, "O68": -1.18, "O72": -1.18}, "loewdin_charges_e": {"Cu65": 1.22, "O68": -0.52, "O72": -0.52, "mean of all atoms": 0.05}, "moments_muB": {"molecule": 1.0, "Cu65": 0.62}, "homo_lumo_gap_eV": {"r²SCAN+rVV10": 1.88}}, {"state": "the path's start", "is": "a minimum", "energy_eV": -2.8, "lengths_Å": {"Cu65–O68": 2.57, "Cu65–O72": 1.98, "Cu65–Al51": 2.41, "O68–Al52": 1.82}, "stiff_vibrations_per_cm": [1394, 1555], "bonded_neighbours_Å": {"Al51": "Cu65 2.41, 9 Al at 2.73 to 2.97", "Al52": "O68 1.82, 9 Al at 2.82 to 3.07", "Cu65": "O72 1.98, O86 1.98, Al56 2.41, Al51 2.41, Al55 2.57", "O68": "C67 1.29, Al52 1.82", "O72": "C70 1.26, Cu65 1.98"}, "loewdin_charges_e": {"Al51": -0.08, "Al52": 0.35, "Cu65": 0.95, "O68": -0.48, "O72": -0.5, "mean of all atoms": 0.05}, "work_function_eV": 3.14, "dipole_e_Å": 0.59, "other_bonds_since_the_reactants": "Al55–Cu65, Al56–Cu65 and Al63–O82 formed, and Cu65–O82 parted"}, {"state": "the saddle", "is": "a saddle", "energy_eV": -2.71, "lengths_Å": {"Cu65–O68": 2.82, "Cu65–O72": 2.05, "Cu65–Al51": 2.37, "O68–Al52": 1.8}, "imaginary_wavenumber_per_cm": 100, "stiff_vibrations_per_cm": [1370, 1504], "bonded_neighbours_Å": {"Al51": "Cu65 2.37, 9 Al at 2.71 to 3.02", "Al52": "O68 1.80, 9 Al at 2.81 to 3.00", "Cu65": "O86 1.94, O72 2.05, Al51 2.37, Al56 2.45, Al55 2.49", "O68": "C67 1.28, Al52 1.80", "O72": "C70 1.27, Cu65 2.05"}, "loewdin_charges_e": {"Al51": -0.12, "Al52": 0.34, "Cu65": 0.92, "O68": -0.46, "O72": -0.51, "mean of all atoms": 0.05}, "work_function_eV": 3.09, "dipole_e_Å": 0.62, "other_bonds_since_the_reactants": "Al55–Cu65, Al56–Cu65 and Al63–O82 formed, and Cu65–O82 parted"}, {"state": "the path's end", "is": "a minimum", "energy_eV": -3.19, "lengths_Å": {"Cu65–O68": 4.09, "Cu65–O72": 3.15, "Cu65–Al51": 2.4, "O68–Al52": 1.8}, "stiff_vibrations_per_cm": [1400, 1523], "bonded_neighbours_Å": {"Al51": "Cu65 2.40, 9 Al at 2.66 to 3.01", "Al52": "O68 1.80, 9 Al at 2.80 to 3.04", "Cu65": "O86 1.91, Al51 2.40, Al55 2.42, Al50 2.44", "O68": "C67 1.27, Al52 1.80", "O72": "C70 1.28, Al56 1.81"}, "loewdin_charges_e": {"Al51": -0.12, "Al52": 0.33, "Cu65": 0.79, "O68": -0.44, "O72": -0.46, "mean of all atoms": 0.05}, "work_function_eV": 2.86, "dipole_e_Å": 0.76, "other_bonds_since_the_reactants": "Al50–Cu65, Al55–Cu65, Al56–O72 and Al63–O82 formed, and Cu65–O82 parted"}]}, "structures": {"about": "Positions in Å of the reacting groups and the atoms that hold them, with the vacuum along +z. The slab is periodic in its plane, so two bonded atoms may be printed a cell apart. The minima and saddles are r²SCAN+rVV10's.", "the path's start": "Al50 4.23 -0.84 12.85; Al51 2.77 1.57 12.80; Al52 1.41 4.11 13.22; Al55 5.60 1.65 13.01; Al56 4.29 4.13 12.81; Al63 -0.03 1.60 13.35; Cu65 3.89 2.64 14.65; C66 0.09 4.66 16.51; C67 1.54 4.45 16.20; O68 1.84 4.15 14.98; C69 2.51 4.59 17.18; C70 3.91 4.40 17.04; C71 4.79 4.85 18.17; O72 4.51 3.88 16.06; H73 -0.08 4.89 17.56; H74 -0.30 5.47 15.89; H75 -0.46 3.76 16.23; H76 2.16 4.92 18.15; H77 5.49 5.59 17.78; H78 5.39 4.01 18.52; H79 4.24 5.28 19.00; C80 -1.35 0.05 16.50; C81 -0.01 0.54 16.05; O82 -0.03 1.49 15.17; C83 1.14 -0.03 16.56; C84 2.47 0.44 16.35; C85 3.63 -0.41 16.80; O86 2.72 1.54 15.82; H87 -1.90 0.89 16.94; H88 -1.94 -0.28 15.63; H89 -1.28 -0.76 17.22; H90 1.02 -0.89 17.20; H91 4.16 -0.76 15.92; H92 3.32 -1.28 17.39; H93 4.33 0.20 17.37", "the saddle": "Al50 4.23 -0.85 12.87; Al51 2.74 1.57 12.77; Al52 1.40 4.09 13.13; Al55 5.62 1.64 12.99; Al56 4.30 4.15 12.93; Al63 -0.05 1.60 13.38; Cu65 3.93 2.43 14.63; C66 0.26 4.80 16.66; C67 1.63 4.66 16.08; O68 1.70 4.14 14.91; C69 2.76 5.12 16.75; C70 4.09 4.99 16.32; C71 5.16 5.78 17.02; O72 4.50 4.27 15.35; H73 0.27 5.19 17.67; H74 -0.34 5.45 16.02; H75 -0.22 3.82 16.64; H76 2.59 5.65 17.68; H77 5.53 6.54 16.31; H78 6.00 5.14 17.25; H79 4.80 6.28 17.92; C80 -1.26 0.03 16.50; C81 0.07 0.58 16.11; O82 0.06 1.50 15.20; C83 1.22 0.09 16.70; C84 2.55 0.56 16.52; C85 3.69 -0.32 16.93; O86 2.81 1.69 16.03; H87 -1.93 0.85 16.77; H88 -1.72 -0.47 15.64; H89 -1.20 -0.67 17.33; H90 1.09 -0.76 17.36; H91 4.11 -0.76 16.02; H92 3.39 -1.12 17.59; H93 4.48 0.28 17.39", "the path's end": "Al50 4.25 -0.84 12.96; Al51 2.71 1.69 12.72; Al52 1.37 4.12 13.11; Al55 5.71 1.62 12.93; Al56 4.27 4.06 13.18; Al63 -0.04 1.60 13.32; Cu65 4.05 0.98 14.57; C66 0.32 4.65 16.88; C67 1.61 4.48 16.13; O68 1.50 4.16 14.91; C69 2.84 4.70 16.76; C70 4.09 4.52 16.18; C71 5.34 4.84 16.94; O72 4.28 4.08 14.99; H73 0.47 4.88 17.93; H74 -0.25 5.45 16.40; H75 -0.26 3.73 16.77; H76 2.82 5.01 17.80; H77 5.88 5.64 16.41; H78 6.00 3.97 16.92; H79 5.15 5.15 17.96; C80 -1.55 0.59 16.50; C81 -0.10 0.81 16.17; O82 0.14 1.55 15.14; C83 0.88 0.21 16.93; C84 2.28 0.30 16.74; C85 3.17 -0.73 17.39; O86 2.83 1.18 16.03; H87 -2.07 1.55 16.54; H88 -2.02 0.01 15.70; H89 -1.68 0.06 17.44; H90 0.54 -0.46 17.71; H91 3.52 -1.41 16.61; H92 2.66 -1.31 18.16; H93 4.05 -0.24 17.81"}, "notes_on_the_results": {"doubts": ["At the path's start Cu65–O68 parted already. No saddle was located for that, and one may lie higher.", "One of the potential's lowest adsorbed complexes reacted as DFT relaxed it, by this step or another, so there may be a way with no barrier, or a deeper well before the saddle.", "In the saddle the molecule comes within 2.9 Å of its periodic image, so the values are those of a crowded layer.", "The path starts where Cu65–O82 parted already. No path up to there was converged, so a higher saddle may come first."]}, "run_times": ["search for the step's paths with the learned potential PET-MAD and D3(BJ) (93 atoms): 3,756 s on 16 vCPUs (Intel Xeon).", "first guesses at the step's saddles with the learned potential PET-MAD and D3(BJ) (93 atoms): 432 s on 16 vCPUs (AMD EPYC).", "searches for saddles and their ends with a learned potential, and not DFT, 3 runs (93 atoms): 12 to 655 s each on one shared H100.", "turning groups about their bonds, with no energies: 2 s on 4 vCPUs (Intel Xeon).", "relaxations with a learned potential, and not DFT, 2 runs (93 atoms): 29 to 85 s each on one shared H100.", "checks of the proposed structures with the learned potential PET-MAD and D3(BJ), 2 runs (93 atoms): 22 to 553 s each on 8 vCPUs (AMD EPYC).", "r²SCAN+rVV10 relaxation in our DFT code, with the learned potential PET-MAD choosing the steps, 9 runs (64 to 93 atoms): 46 to 1,219 s each on 16 vCPUs (AMD EPYC, Intel Xeon).", "r²SCAN+rVV10 single point in our DFT code, with a search for lower electronic states, 12 runs (64 to 93 atoms): 150 to 584 s each on 16 vCPUs (AMD EPYC, AMD EPYC 9755, Intel Xeon, Intel Xeon 6975P-C, Intel Xeon Platinum 8259CL, Intel Xeon Platinum 8488C).", "r²SCAN+rVV10 relaxation of a molecule in our DFT code, with the learned potential PET-MAD choosing the steps, 2 runs (29 atoms): 71 to 670 s each on 16 vCPUs (AMD EPYC).", "r²SCAN+rVV10 single point of a molecule in our DFT code, with a search for lower electronic states (29 atoms): 47 s on 16 vCPUs (AMD EPYC).", "r²SCAN+rVV10 search for saddles and their ends in our DFT code, with the learned potential PET-MAD choosing the steps (93 atoms): 9,281 s on 16 vCPUs (Intel Xeon).", "search for the lowest product with the learned potential PET-MAD and D3(BJ) (93 atoms): 474 s on 16 vCPUs (AMD EPYC).", "rev-vdW-DF2 single point in our DFT code, with a search for lower electronic states, 2 runs (64 to 93 atoms): 119 to 376 s each on 16 vCPUs (AMD EPYC, Intel Xeon).", "RPBE single point in our DFT code, with a search for lower electronic states, 2 runs (64 to 93 atoms): 81 to 90 s each on 16 vCPUs (AMD EPYC).", "rev-vdW-DF2 single point of a molecule in our DFT code, with a search for lower electronic states (29 atoms): 40 s on 16 vCPUs (AMD EPYC).", "RPBE single point of a molecule in our DFT code, with a search for lower electronic states (29 atoms): 27 s on 16 vCPUs (AMD EPYC).", "rev-vdW-DF2 single points on 3 structures in our DFT code, with a search for lower electronic states (93 atoms): 382 s on 16 vCPUs (AMD EPYC).", "RPBE single points on 3 structures in our DFT code, with a search for lower electronic states (93 atoms): 387 s on 16 vCPUs (AMD EPYC).", "r²SCAN+rVV10 force constants by finite differences in our DFT code, 5 runs (29 to 93 atoms): 168 to 2,185 s each on 16 vCPUs (AMD EPYC, Intel Xeon)."]}